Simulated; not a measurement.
{"formula": "SnC2O4", "space_group": "C2/c", "property": "electric field gradients and quadrupole couplings", "method": {"name": "r²SCAN+rVV10", "program": "dft", "known_error": "In our tests on 74 crystals, 83 quadrupole couplings of various elements lay typically 10% from the measured ones, and within 25% four times in five, though small ones can be far off."}, "notes": ["The gradients are for atoms at rest. Vzz is the tensor's principal value of largest size. A coupling is the size of eQVzz/h, for the isotope's tabulated quadrupole moment Q (Stone, IAEA, INDC(NDS)-0833, 2021). A site's number counts its element's sites in the structure's order.", "Spin–orbit coupling is left out, which can move the gradients at and beside Sn. In our tests it moved some heavy elements' by next to nothing, and Bi's in Bi₂Se₃ by over half.", "The remaining notes are on the crystal's structure and ground state.", "The gap in r²SCAN+rVV10 is typically 20 to 30% too narrow, by our tests."], "caution": "Some of these results are doubtful; see the notes after them.", "values": {"sites": {"Sn": {"Vzz_1e21_V_per_m2": -22.3, "asymmetry": 0.35}, "C": {"Vzz_1e21_V_per_m2": 3.7, "asymmetry": 0.35}, "O1": {"Vzz_1e21_V_per_m2": 9.49, "asymmetry": 0.98, "isotope": "17O", "quadrupole_coupling_size_MHz": 5.88, "highest_NQR_line_MHz": 1.56}, "O2": {"Vzz_1e21_V_per_m2": -11.4, "asymmetry": 0.47, "Vzz_axis": "at 84° to its shortest bond (to C)", "isotope": "17O", "quadrupole_coupling_size_MHz": 7.06, "highest_NQR_line_MHz": 2.04}}}, "structure": {"cell": {"a": 10.261, "b": 5.421, "c": 8.166, "beta": 124.76}, "sites": [["Sn", "4e", 0, 0.1245, 0.25], ["C", "8f", 0.1975, 0.2979, 0.0327], ["O", "8f", 0.066, 0.1904, 0.9596], ["O", "8f", 0.2481, 0.4735, 0.152]], "relaxed_in": "r²SCAN+rVV10", "starting_structure": "a calculated one from the Materials Project"}, "ground_state": {"method": "r²SCAN+rVV10", "program": "dft", "energy_above_hull_meV_per_atom": 170, "magnetic_order": "none"}, "notes_on_the_results": {"notes": ["By Löwdin's projections, O1's p orbital along the axis of Vzz holds 1.43 electrons, and the two across it 1.68 each on average; O2's p orbital along the axis of Vzz holds 1.78 electrons, and the two across it 1.50 each on average. These counts move charge from anions to cations, so they compare only between sites with like neighbours, and to about 0.03 electron. In our tests such counts followed large changes of a gradient, but not always those of about 10%.", "Where the asymmetry is near 1, Vzz's sign and axis say little."]}, "run_times": {"this_property": ["r²SCAN+rVV10 single point with electric field gradients (14 atoms, 240 k-points): 5 s on 16 vCPUs (AMD EPYC).", "r²SCAN+rVV10 single point (14 atoms, 240 k-points): 5 s on 16 vCPUs (AMD EPYC).", "Together these used 2.7 vCPU-minutes."]}}